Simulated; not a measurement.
{"formula": "Mn2Cm3Sb3O14", "space_group": "R-3m", "property": "Bader charges", "method": {"name": "r²SCAN+U (U = 1.7 eV on Mn), with Bader's analysis of the density", "program": "our DFT code", "known_error": "In our tests on over 100 crystals, our DFT code's and VASP's mean charges of an element differed by 0.01 e in the median, and by about 0.3 e at most, in perchlorates, where our DFT code's match a calculation with all the electrons."}, "notes": ["A Bader charge is not an oxidation state: in a salt it's usually smaller, and in an alloy it also counts how the atoms share the space.", "Our own script averages the atoms' charges, and gives any maximum of the density on a bond between two like atoms of a non-metal or metalloid to those atoms.", "The values leave out spin–orbit coupling.", "The remaining notes are on the crystal's structure and ground state.", "Nearly all the compounds of Cm from which the hull is built are copies of like elements' compounds, so a missing competing phase is likelier than usual.", "In our tests on oxides, the gap in r²SCAN with a U missed measured ones by 0.5 eV on average, and was about as often too wide as too narrow.", "r²SCAN+U can choose the wrong magnetic order, or give one to a crystal that really has none."], "caution": "The crystal's structure or ground state is in some doubt; see the notes after the results.", "values": {"mean_charges_e": {"Mn": 1.56, "Cm": 2.17, "Sb": 3.08, "O": -1.35}, "mean_basin_volumes_Å3": {"Mn": 10.6, "Cm": 16.9, "Sb": 9.0, "O": 13.3}}, "structure": {"cell": {"a": 7.487, "c": 17.613}, "sites": [["Mn", "3a", 0, 0, 0], ["Mn", "3b", 0, 0, 0.5], ["Cm", "9d", 0.5, 0, 0.5], ["Sb", "9e", 0.5, 0, 0], ["O", "6c", 0, 0, 0.115], ["O", "18h", 0.1325, 0.8675, 0.6859], ["O", "18h", 0.149, 0.851, 0.4429]], "relaxed_in": "r²SCAN+U (U = 1.7 eV on Mn)", "starting_structure": "a guess, made by putting other elements into another crystal's structure, with its cell estimated from like compounds, by learned potentials and a fit to DFT's volumes"}, "ground_state": {"method": "r²SCAN+U", "program": "our DFT code", "energy_above_hull_meV_per_atom": 0, "magnetic_order": "ferrimagnetic", "kind_of_order_is_decided_in_this_method": false}, "notes_on_the_results": {"notes": ["The remaining notes are on the crystal's structure and ground state.", "The magnetic order is undecided, since the lowest states are too close to rank with confidence."]}, "run_times": {"this_property": ["Our DFT code, r²SCAN+U single point with Bader charges (22 atoms, 5×5×5 k-mesh, spin-polarised): 76 s on 16 vCPUs (Intel Xeon)."]}}